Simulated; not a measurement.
{"formula": "Ti4AlN2", "space_group": "Cmcm", "property": "orbital make-up of the electronic states", "method": {"name": "r²SCAN, with Löwdin's projections of the states", "program": "our DFT code", "known_error": "In our tests on 61 crystals, our DFT code and VASP agreed within 0.05 eV on a centre and 1 point on a share nine times in ten, but another choice of orbitals often changes a share by 10 to 60% of itself, and typically moves a centre by 0.1 eV, or by 0.3 for an early metal's d and 0.7 for a metal's p."}, "notes": ["Our DFT code projects the states on free atoms' orbitals, made orthogonal by Löwdin's method, and our own script averages over energy, so counts and shares are approximate.", "A shell's centre is the mean energy of the middle 80% of its filled states, over all its element's atoms, and its marks are the means around their 10% and 90% points. Its count includes its share of the bonds, so a formally empty shell has one too.", "What a shell has below the lowest energy that is counted, as in the 2s bands of N, O and F, is left out, so its count can be short.", "Energies are from the Fermi level, and states are counted down to −12 eV. A shell may have gaps between its marks, so its centre is a mean and needn't be a level. Weight in a distant band can pull a mark far out, and the centre too.", "Densities of states are of both spins, and are converged to about 5%, except beside narrow peaks and in dips. Those at the Fermi level are averaged over about 0.1 eV, so beside a steep edge they take in its tail.", "The rest of the states lies in shells that aren't named, such as most elements' outer s, or in no orbital, as between the atoms. Most metals' empty p shells aren't projected on, so their neighbours' counts and shares take in part of that weight."], "structure": {"cell": {"a": 3.099, "b": 10.407, "c": 10.863}, "sites": [["Ti", "4a", 0, 0, 0], ["Ti", "4c", 0, 0.4091, 0.25], ["Ti", "8f", 0, 0.2584, 0.6017], ["Al", "4c", 0, 0.1088, 0.25], ["N", "8f", 0, 0.3657, 0.0598]], "relaxed_in": "r²SCAN", "starting_structure": "a calculated one from the Alexandria database"}, "values": {"filled_shells": {"Ti 3d": {"electrons_per_atom": 2.8, "centre_eV": -2.42, "lower_mark_eV": -5.7, "upper_mark_eV": -0.5}, "Al 3p": {"electrons_per_atom": 2.5, "centre_eV": -2.56, "lower_mark_eV": -5.8, "upper_mark_eV": -1.4}, "N 2p": {"electrons_per_atom": 4.1, "centre_eV": -5.24, "lower_mark_eV": -6.5, "upper_mark_eV": -4.1}}, "states_at_the_fermi_level_per_eV_per_atom": 0.46, "mean_states_per_eV_per_atom_in_ranges_from_the_fermi_level": {"−1.5 to 0 eV": 0.48, "−0.3 to 0 eV": 0.36, "0 to 0.3 eV": 0.56, "0 to 1.5 eV": 0.68}, "shares_at_the_fermi_level_percent": {"Ti 3d": 89, "Al 3p": 4, "N 2p": 3, "the rest": 4}, "states_at_the_fermi_level_per_eV_per_atom_of_its_element": {"Ti 3d": 0.72, "Al 3p": 0.13, "N 2p": 0.045}}, "ground_state": {"method": "r²SCAN", "program": "our DFT code", "energy_above_hull_meV_per_atom": 73, "magnetic_order": "none"}, "notes_on_the_results": {"notes": ["Within 1.5 eV of the Fermi level the density of states, per eV and atom and averaged over about 0.1 eV, is highest (1.00) at +1.35 eV. Within 1.5 eV of the Fermi level it is lowest (0.34) at −0.20 eV."]}, "run_times": {"this_property": ["Our DFT code, r²SCAN single point with density of states (14 atoms, 576 k-points, 2,904-point k-mesh for the density of states): 42 s on 16 vCPUs (AMD EPYC)."]}}